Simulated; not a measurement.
{"formula": "LaY4Se6", "space_group": "Cmcm", "property": "electric field gradients and quadrupole couplings", "method": {"name": "r²SCAN+rVV10", "program": "dft", "known_error": "In our tests on 74 crystals, 83 quadrupole couplings of various elements lay typically 10% from the measured ones, and within 25% four times in five, though small ones can be far off."}, "notes": ["The gradients are for atoms at rest. Vzz is the tensor's principal value of largest size. A coupling is the size of eQVzz/h, for the isotope's tabulated quadrupole moment Q (Stone, IAEA, INDC(NDS)-0833, 2021). A site's number counts its element's sites in the structure's order."], "structure": {"cell": {"a": 4.055, "b": 13.335, "c": 20.686}, "sites": [["La", "4c", 0, 0.1578, 0.25], ["Y", "8f", 0, 0.0908, 0.6255], ["Y", "8f", 0, 0.3594, 0.5386], ["Se", "4a", 0, 0, 0], ["Se", "4c", 0, 0.822, 0.25], ["Se", "8f", 0, 0.2678, 0.0905], ["Se", "8f", 0, 0.452, 0.6641]], "relaxed_in": "r²SCAN+rVV10", "starting_structure": "a calculated one from the Alexandria database"}, "values": {"sites": {"La": {"Vzz_1e21_V_per_m2": 13.3, "asymmetry": 0.76, "Vzz_axis": "along c", "isotope": "139La", "quadrupole_coupling_size_MHz": 66.0, "highest_NQR_line_MHz": 13.3}, "Y1": {"Vzz_1e21_V_per_m2": -0.45, "asymmetry": 0.31}, "Y2": {"Vzz_1e21_V_per_m2": -1.73, "asymmetry": 0.19}, "Se1": {"Vzz_1e21_V_per_m2": -1.45, "asymmetry": 0.09}, "Se2": {"Vzz_1e21_V_per_m2": -2.71, "asymmetry": 0.14}, "Se3": {"Vzz_1e21_V_per_m2": 2.55, "asymmetry": 0.01}, "Se4": {"Vzz_1e21_V_per_m2": -3.91, "asymmetry": 0.01}}}, "ground_state": {"method": "r²SCAN+rVV10", "program": "dft", "energy_above_hull_meV_per_atom": 14, "magnetic_order": "none"}, "notes_on_the_results": {"notes": ["At Y1, Y2, Se1, Se2, Se3 and Se4, a coarser mesh of k-points may change the gradient by up to a quarter, or by 0.04 × 10²¹ V/m² where it is small."]}, "run_times": {"this_property": ["r²SCAN+rVV10 single point with electric field gradients, 2 runs (22 atoms): 52 s (160 k-points) and 84 s (441 k-points) on 16 vCPUs (Intel Xeon)."]}}